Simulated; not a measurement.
{"formula": "Cd3ZnS4", "space_group": "P-43m", "property": "electronic permittivity and Born charges", "method": {"name": "HSE06 perturbation theory, with the ions held, on the structure from r²SCAN", "program": "dft", "known_error": "In our tests of HSE06 on 19 crystals without moments, the electronic permittivity was typically 2% from the measured one, and at worst 35% too low."}, "notes": ["The indices and the reflectance, at normal incidence, hold well below the gap and above the vibrations, and the polarisability is by Clausius and Mossotti's relation.", "Tensors have x along a and y in the plane of a and b, and a Born tensor is that of the atom at its site's listed position, with a row for each direction of the field.", "The structure's stability wasn't tested in HSE06.", "The remaining notes are on the crystal's structure and ground state.", "The gap in r²SCAN is typically 20 to 30% too narrow, by our tests."], "structure": {"cell": {"a": 5.753}, "sites": [["Cd", "3c", 0, 0.5, 0.5], ["Zn", "1a", 0, 0, 0], ["S", "4e", 0.2365, 0.2365, 0.2365]], "relaxed_in": "r²SCAN", "starting_structure": "a calculated one from the Materials Project"}, "values": {"electronic_permittivity": 5.17, "refractive_index": 2.27, "principal_refractive_indices": [2.274, 2.274, 2.274], "birefringence": 0.0, "reflectance_below_the_gap": 0.151, "electronic_polarisability_Å3_per_formula_unit": 26.4, "electronic_permittivity_tensor": [[5.17, 0, 0], [0, 5.17, 0], [0, 0, 5.17]], "born_charges_e": [{"site": "Cd", "mean": 2.19, "tensor": [[2.01, 0, 0], [0, 2.27, 0], [0, 0, 2.27]]}, {"site": "Zn", "mean": 2.09}, {"site": "S", "mean": -2.16, "tensor": [[-2.16, -0.06, -0.06], [-0.06, -2.16, -0.06], [-0.06, -0.06, -2.16]]}]}, "ground_state": {"method": "r²SCAN", "program": "dft", "energy_above_hull_meV_per_atom": 13, "magnetic_order": "none"}, "run_times": {"this_property": ["HSE06 single point (8 atoms, 3×3×3 k-mesh): 11 s on 16 vCPUs (AMD EPYC).", "HSE06 DFPT permittivity and Born charges with their ground state (8 atoms, 3×3×3 k-mesh, 4×4×4 k-mesh for the field's response in a reduced basis, 8×8×8 k-mesh for the sum of the electric susceptibility, 2×2×2 k-mesh for the exact exchange in that response): 5.2 min on 16 vCPUs (AMD EPYC).", "Together these used 86 vCPU-minutes."]}}